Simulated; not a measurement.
{"formula": "Cs3Ce3PaSe8", "space_group": "R-3m", "property": "electric field gradients and quadrupole couplings", "method": {"name": "r²SCAN+rVV10", "program": "dft", "known_error": "In our tests on 74 crystals, none a known magnet or with a U, 83 quadrupole couplings lay typically 10% from the measured ones, but small ones can be far off, and in four salts with nearly degenerate d orbitals Fe's Mössbauer splittings were mostly 1.6 to 3 times too large."}, "notes": ["The gradients are for atoms at rest. Vzz is the tensor's principal value of largest size. A coupling is the size of eQVzz/h, for the isotope's tabulated quadrupole moment Q (Stone, IAEA, INDC(NDS)-0833, 2021). A site's number counts its element's sites in the structure's order.", "Spin–orbit coupling is left out, which can move the gradients at and beside Ce and Pa. In our tests it moved some heavy elements' by next to nothing, and Bi's in Bi₂Se₃ by over half.", "The gradients are those of the magnetic state, whose order, uneven filling of the orbitals or slight distortion can give a site a gradient or an asymmetry that the structure's symmetry forbids. Where it makes a site's atoms differ, the largest is given. An NQR line leaves out the hyperfine field of that order, which would split it.", "The remaining notes are on the crystal's structure and ground state.", "Few compounds of Pa have been made, so a missing competing phase is likelier than usual.", "r²SCAN leaves the 4f electron of trivalent Ce at the Fermi level, which can make an insulator a metal. A partly filled 4f shell has several states in r²SCAN, and a calculation can end in one that is up to 0.1 eV per atom above the lowest.", "A partly filled 5f shell has several states in r²SCAN, and a calculation can end in one that is up to 0.1 eV per atom above the lowest, with another gap and another ranking of the magnetic orders.", "r²SCAN puts the filled 5f levels of protactinium too high and the empty ones too low, so the real gap may be much wider than r²SCAN's.", "r²SCAN+rVV10 can choose the wrong magnetic order, or give one to a crystal that really has none."], "caution": "The crystal's structure or ground state is in some doubt; see the notes after the results.", "values": {"sites": {"Cs": {"Vzz_1e21_V_per_m2": -11.2, "asymmetry": 0.4, "Vzz_axis": "along c", "isotope": "133Cs", "quadrupole_coupling_size_MHz": 0.931, "highest_NQR_line_MHz": 0.196}, "Ce": {"Vzz_1e21_V_per_m2": null}, "Pa": {"Vzz_1e21_V_per_m2": null}, "Se1": {"Vzz_1e21_V_per_m2": 1.5, "asymmetry": 0.0}, "Se2": {"Vzz_1e21_V_per_m2": 0.92, "asymmetry": 0.21}}}, "structure": {"cell": {"a": 8.696, "c": 25.26}, "sites": [["Cs", "9d", 0.5, 0, 0.5], ["Ce", "9e", 0.5, 0, 0], ["Pa", "3a", 0, 0, 0], ["Se", "6c", 0, 0, 0.27], ["Se", "18h", 0.1608, 0.8392, 0.0619]], "relaxed_in": "r²SCAN+rVV10", "starting_structure": "a calculated one from the Alexandria database"}, "ground_state": {"method": "r²SCAN+rVV10", "program": "dft", "energy_above_hull_meV_per_atom": 11, "magnetic_order": "ferrimagnetic", "kind_of_order_is_decided_in_this_method": false}, "notes_on_the_results": {"notes": ["In 10²¹ V/m², Vzz comes out as +4.76 (asymmetry 0.01) at Ce and +9.8 (asymmetry 0.00) at Pa. That isn't given as a value, since the f shell may be partly filled, and this calculation can't be relied on for which of its orbitals are filled.", "The remaining notes are on the crystal's structure and ground state.", "The ground state's moments on protactinium are the spins alone, without the orbital moments that spin–orbit coupling brings. The real moments on protactinium, and their order, may be quite different, or they may vanish.", "The magnetic order is undecided, since the lowest states are too close to rank with confidence."]}, "run_times": {"this_property": ["r²SCAN+rVV10 single point with electric field gradients, 2 runs (15 atoms, 128 k-points, spin-polarised): 2.1 to 3.6 min each on 16 vCPUs (Intel Xeon)."]}}